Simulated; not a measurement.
{"formula": "Ti2CrCo", "space_group": "P4/mmm", "property": "relaxed structure and formation energy", "method": {"name": "r²SCAN", "program": "dft", "known_error": "On magnetic metals in our tests, it missed measured formation enthalpies by 0.08 eV per atom and volumes by 2% on average. Its competing phases and elements may have used any of our builds. Put on one zero, their energies agreed within 0.13 meV per atom in nine of ten, but about one magnetic run in fifty ended in another state."}, "notes": ["A learned potential took the relaxation's first steps, and DFT finished it. No distortion of lower symmetry was looked for, except any that an order of spins or orbitals brings, so the crystal may be unstable against one.", "The hull is built from a list of measured and predicted phases of these elements, in the same method. Most of those were relaxed by a learned potential and then loosely by DFT, which in a few left the potential's cell as it was.", "In our tests the cohesive energies of 22 transition metals missed by 0.4 eV per atom on average, and a compound carries its elements' errors in proportion.", "The states at the Fermi level are averaged over about 0.1 eV.", "r²SCAN puts the magnetic metals Cr, Fe and Co too low in energy beside many of their compounds, so one that has been made can seem unstable, most of all where that element is among its competing phases. In our tests, the formation energies of CoSb, Co₂P, Zr₂Co, HfCo₂, FeGe, FeSi and Cr₃Si lay about 0.1 to 0.2 eV per atom above measured ones, but those of Pt's alloys with Cr or Fe (CrPt₃, FePt, FePt₃ and Fe₃Pt) lay about as far below.", "r²SCAN can give a metal moments that are too large, or that the real one lacks, and can choose the wrong order."], "structure": {"cell": {"a": 2.997, "c": 6.127}, "sites": [["Ti", "2g", 0, 0, 0.2559], ["Cr", "1c", 0.5, 0.5, 0], ["Co", "1d", 0.5, 0.5, 0.5]], "relaxed_in": "r²SCAN", "before_relaxation": {"source": "a calculated one from the Alexandria database", "space_group": "P4/mmm", "cell": {"a": 2.991, "c": 6.01}, "sites": [["Ti", "2g", 0, 0, 0.2491], ["Cr", "1c", 0.5, 0.5, 0], ["Co", "1d", 0.5, 0.5, 0.5]]}}, "values": {"formation_energy_eV_per_atom": -0.173, "energy_above_hull_meV_per_atom": 31, "cohesive_energy_eV_per_atom": 4.57, "band_gap_eV": 0.0, "states_at_fermi_level_per_eV_per_atom": 0.52, "unenhanced_sommerfeld_coefficient_mJ_per_K2_per_mol_of_atoms": 1.24, "density_g_per_cm3": 6.23, "volume_Å3_per_atom": 13.76, "magnetic_order": "ferrimagnetic", "kind_of_order_is_decided_in_this_method": true, "net_moment_μB_per_formula_unit": 0.81, "dimensions_of_bonding": 3, "is_polar": false, "nearest_neighbours_Å": {"Ti–Co": 2.59, "Ti–Cr": 2.64}, "neighbours": {"Ti": "4 Co at 2.59 Å, 4 Cr at 2.64 Å and 6 Ti (1 at 2.99, 4 at 3.00 and 1 at 3.14 Å)", "Cr": "8 Ti at 2.64 Å, 4 Cr at 3.00 Å and 2 Co at 3.06 Å", "Co": "8 Ti at 2.59 Å, 4 Co at 3.00 Å and 2 Cr at 3.06 Å"}, "lowest_mixture_of_other_formulas": [{"formula": "TiCo", "space_group": "Pm-3m", "share_of_atoms": 0.5, "formation_energy_eV_per_atom": -0.408, "structure_is_from": "the Materials Project"}, {"formula": "Cr", "share_of_atoms": 0.25}, {"formula": "Ti", "share_of_atoms": 0.25}], "energy_above_that_mixture_meV_per_atom": 31}, "notes_on_the_results": {"notes": ["The formation energy is relative to ω-Ti (lower in r²SCAN than its usual form), antiferromagnetic bcc Cr and ferromagnetic fcc Co (lower in r²SCAN than its usual form).", "Another structure of this formula, one built by analogy with a form of Ti₂MnCo, in space group Fm-3m, lies 68 meV per atom above the crystal."]}, "run_times": {"relaxation_and_ground_state": ["The learned potential PET-OMat, first guess at the structure, which DFT may not use (4 atoms): 10 s on 4 vCPUs (AMD EPYC).", "r²SCAN single point, 4 runs (4 atoms, spin-polarised): from 16 s (192 k-points) to 31 s (512 k-points, light settings) on 4 vCPUs (Intel Xeon), summing to 1.8 min.", "r²SCAN relaxation, 2 runs (4 atoms, spin-polarised, 5 steps): 24 s (648 k-points) and 35 s (726 k-points) on 4 vCPUs (Intel Xeon).", "r²SCAN relaxation, 4 runs (spin-polarised): from 11 s (8 atoms, 294 k-points, 8 steps) to 34 s (8 atoms, 360 k-points, 7 steps) on 16 vCPUs, summing to 93 s.", "r²SCAN single point, 16 runs (light settings): from 9 s (4 atoms, 512 k-points) to 46 s (16 atoms, 128 k-points, spin-polarised) on 4 vCPUs (Intel Xeon), summing to 7.0 min.", "r²SCAN single point with band energies (4 atoms, 3,872 k-points, bands at 337 k-points, spin-polarised): 15 s on 16 vCPUs (Intel Xeon).", "Together these used 68 vCPU-minutes."]}}